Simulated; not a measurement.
{"formula": "NaTl3Fe2Cl8", "space_group": "C2", "property": "relaxed structure and formation energy", "method": {"name": "r²SCAN+U+rVV10 (U = 2.5 eV on Fe)", "program": "our DFT code", "known_error": "On oxides and halides with a U in our tests, it missed measured formation enthalpies by 0.03 eV per atom and volumes by 2% on average. Its competing phases and elements may have used any of our builds. Put on one zero, their energies agreed within 0.13 meV per atom in nine of ten, but about one magnetic run in fifty ended in another state."}, "notes": ["A learned potential took the relaxation's first steps, and DFT finished it. No distortion of lower symmetry was looked for, except any that an order of spins or orbitals brings, so the crystal may be unstable against one.", "The values with spin–orbit coupling rest on a further run, with no atom moved and the spins started along c. All the others leave it out. In our tests on six compounds, our DFT code and VASP differed by 0.01 eV per atom on average in the coupling's effect on the formation energy.", "The hull is built from a list of measured and predicted phases of these elements, in the same method. Most of those were relaxed by a learned potential and then loosely by DFT, which in a few left the potential's cell as it was.", "The energies of the metals with a U, and of O₂, F₂ and Cl₂, each have a shift that is fitted to measured formation enthalpies.", "A label such as Tl1 counts that element's sites, in the structure's order.", "The formation energy is relative to bcc Na, hcp Tl, Fe's fitted energy and Cl₂'s fitted energy.", "Our list of phases has no other structure of this formula, so none was compared.", "Its gap is called direct or indirect in the zone of the magnetic cell, which is twice as large as the crystal's primitive cell and folds its bands.", "In our tests on five chlorides and bromides, the gap in r²SCAN with a U was up to 1.5 eV too narrow.", "r²SCAN+U+rVV10 can choose the wrong magnetic order, or give one to a crystal that really has none.", "With a U, an order of the d orbitals can distort a crystal far more than it really does."], "caution": "Some of these results are doubtful; see the notes after them.", "values": {"formation_energy_eV_per_atom": -1.277, "energy_above_hull_meV_per_atom": 66, "band_gap_eV": 3.08, "gap_is_direct": true, "least_direct_gap_eV": 3.08, "density_g_per_cm3": 4.42, "volume_Å3_per_atom": 27.7, "magnetic_order": "antiferromagnetic", "kind_of_order_is_decided_in_this_method": true, "net_moment_μB_per_formula_unit": 0.0, "formation_energy_with_spin_orbit_eV_per_atom": -1.236, "band_gap_with_spin_orbit_eV": 3.04, "dimensions_of_bonding": 3, "is_polar": true, "nearest_neighbours_Å": {"Fe–Cl": 2.27, "Na–Cl": 2.68, "Tl–Cl": 3.09}, "neighbours": {"Na": "6 Cl (2 at 2.68, 2 at 2.69 and 2 at 2.72 Å) [NaCl₆ octahedron, angles 83 to 111°]", "Tl1": "8 Cl at 3.20 to 3.52 Å", "Tl2": "7 Cl at 3.09 to 3.59 Å [1 more Cl at 3.83 Å]", "Fe": "4 Cl at 2.27 to 2.37 Å [FeCl₄, with angles of 98 to 135°]", "Cl1, Cl2 and Cl3": "1 Fe at 2.29 to 2.37 Å, 1 Na at 2.68 to 2.72 Å and 3 Tl at 3.27 to 3.59 Å", "Cl4": "1 Fe at 2.27 Å and 2 Tl at 3.09 and 3.20 Å"}, "shortest_distances_of_other_pairs_Å": {"Tl–Fe": 3.81}, "lowest_mixture_of_other_formulas": [{"formula": "TlFeCl3", "space_group": "Pnma", "share_of_atoms": 0.714, "formation_energy_eV_per_atom": -1.23, "structure_is_by_analogy": true}, {"formula": "NaCl", "space_group": "Fm-3m", "share_of_atoms": 0.143, "formation_energy_eV_per_atom": -2.091, "structure_is_from": "the Materials Project"}, {"formula": "TlCl", "space_group": "Pm-3m", "share_of_atoms": 0.143, "formation_energy_eV_per_atom": -1.158, "structure_is_from": "the Materials Project"}], "energy_above_that_mixture_meV_per_atom": 66}, "structure": {"cell": {"a": 12.48, "b": 7.013, "c": 8.863, "beta": 90.07}, "sites": [["Na", "2a", 0, 0, 0], ["Tl", "2b", 0, 0.0521, 0.5], ["Tl", "4c", 0.1668, 0.4994, 0.1168], ["Fe", "4c", 0.1702, 0.5071, 0.687], ["Cl", "4c", 0.0605, 0.2838, 0.8142], ["Cl", "4c", 0.1003, 0.7797, 0.7906], ["Cl", "4c", 0.1671, 0.961, 0.1881], ["Cl", "4c", 0.1765, 0.3782, 0.4517]], "relaxed_in": "r²SCAN+U+rVV10 (U = 2.5 eV on Fe)", "before_relaxation": {"source": "a calculated one from the Alexandria database", "space_group": "P-3m1", "cell": {"a": 7.328, "c": 9.046}, "sites": [["Na", "1a", 0, 0, 0], ["Tl", "1b", 0, 0, 0.5], ["Tl", "2d", "1/3", "2/3", 0.1283], ["Fe", "2d", "1/3", "2/3", 0.7039], ["Cl", "2d", "1/3", "2/3", 0.4553], ["Cl", "6i", 0.167, 0.833, 0.8039]]}}, "notes_on_the_results": {"notes": ["The crystal's relaxation began in space group P-3m1 with 14 atoms in the primitive cell, and didn't keep that symmetry.", "Through its 6 Cl, Na shares faces with 2 Tl, edges with 6 Tl, and corners with 6 Fe. Through its 8 Cl, Tl1 shares faces with 2 Na, edges with 2 Tl and 2 Fe, and corners with 10 Tl and 4 Fe. Through its 7 Cl, Tl2 shares a face with 1 Fe, edges with 3 Na and 4 Tl, and corners with 5 Tl and 4 Fe. Through its 4 Cl, Fe shares a face with 1 Tl, an edge with 1 Tl, and corners with 3 Na and 6 Tl.", "Occupations of the d shells' natural orbitals, out of 1 for each spin, with U = 2.5 eV on Fe: Fe, majority 1.00 × 4, 0.99 and minority 0.99, 0.13, 0.08, 0.06, 0.05.", "The electrons with a U may settle in several states, and this is the lowest that a search found in this cell. The orbitals with a U have less symmetry than the starting structure, and the atoms were free to follow."]}, "run_times": {"relaxation_and_ground_state": ["The learned potential PET-OMat, first guess at the structure, which DFT may not use (14 atoms): 11 s on 4 vCPUs (Intel Xeon).", "Our DFT code, r²SCAN+U+rVV10 single point (14 atoms, 36 k-points, spin-polarised): 40 s on 4 vCPUs (AMD EPYC).", "Our DFT code, r²SCAN+U+rVV10 search for the lowest filling of the orbitals, 3 runs (spin-polarised, light settings): from 63 s (28 atoms, 4 k-points) to 2.4 min (14 atoms, 9 k-points) on 4 vCPUs, summing to 5.5 min.", "Our DFT code, r²SCAN+U+rVV10 single point, 4 runs (14 atoms, 36 k-points): from 21 s (light settings) to 74 s (spin-polarised) on 4 vCPUs (Intel Xeon), summing to 3.3 min.", "Our DFT code, r²SCAN+U+rVV10 single point, 15 runs (spin-polarised): from 10 s (14 atoms, 36 k-points, light settings) to 33 s (28 atoms, 18 k-points, light settings) on 16 vCPUs (Intel Xeon), summing to 4.2 min.", "Our DFT code, r²SCAN+U+rVV10 relaxation, 5 runs (spin-polarised): from 41 s (14 atoms, 36 k-points, 11 steps) to 2.4 min (28 atoms, 60 k-points, 2 steps) on 16 vCPUs (Intel Xeon), summing to 7.9 min.", "Our DFT code, r²SCAN+U+rVV10 single point with band energies, 3 runs (28 atoms, spin-polarised): from 42 s (12 k-points, bands at 13 k-points) to 1.7 min (60 k-points, bands at 54 k-points) on 16 vCPUs (Intel Xeon), summing to 4.1 min.", "Our DFT code, r²SCAN+U+rVV10+SOC single point with band energies (28 atoms, 12 k-points, bands at 13 k-points): 81 s on 16 vCPUs (Intel Xeon).", "Together these used 5.3 vCPU-hours."]}}